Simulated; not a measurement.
{"formula": "CaF2", "space_group": "Fm-3m", "property": "the electronic and static permittivities, Born charges and optical vibrations at Γ", "method": {"name": "a repeat of the dielectric response, starting from the crystal as relaxed in r²SCAN", "program": "VASP 6.6.1", "run_in": "r²SCAN", "the_first_calculation_was_run_in": "r²SCAN", "as_run": ["VASP calculated the response to a field from finite fields, and the vibrations at Γ from displacements in r²SCAN, for the crystal as our DFT code relaxed it."], "by_quantity": ["birefringence: r²SCAN, of the electrons alone, at long wavelengths; in size", "refractive index: r²SCAN, of the electrons alone, at long wavelengths"], "the_first_calculation_in_general": "Perturbation theory gives the electronic permittivity and, except in most magnets, the Born charges. Where it can't take the ground state's functional, another stands in. Harmonic vibrations give the ions' part. Against measurements, r²SCAN's electronic permittivity was typically 5% off (HSE06's 2%), at worst 31% high or 66% low, and the top frequency 3%. Across 120 crystals, r²SCAN's static permittivity was typically 4% off below 20, and 21% above. Our DFT code gives the electrons' response and force constants. A repeat uses VASP. Our own scripts take slopes where runs give only forces or Berry phases, impose symmetry and sum rules, find the modes, and apply Gonze and Lee's formulas.", "caveats": ["VASP's response to a field is on a fixed k-mesh, and unlike our DFT code's has no test of its own error."]}, "notes": ["VASP calculated the response to a field from finite fields, and the vibrations at Γ from displacements in r²SCAN, for the crystal as our DFT code relaxed it.", "VASP's response to a field is on a fixed k-mesh, and unlike our DFT code's has no test of its own error. We set its finite fields up to 2.5 times as strong as those from which VASP warns of tunnelling."], "structure": {"cell": {"a": 5.439}, "sites": [["Ca", "4a", 0, 0, 0], ["F", "8c", 0.25, 0.25, 0.25]], "relaxed_in": "r²SCAN", "starting_structure": "a measured one from the Crystallography Open Database"}, "values": {"electronic_permittivity": 2.19, "static_permittivity": 7.3, "refractive_index": 1.481, "birefringence": 0, "lowest_optical_vibration_at_Γ_in_cm⁻¹": 258, "highest_vibration_at_Γ_without_the_longitudinal_shift_in_cm⁻¹": 328, "highest_vibration_at_Γ_with_the_longitudinal_shift_in_cm⁻¹": 471}, "notes_on_the_results": {"notes": ["Electronic permittivity ε∞, with the ions held: 2.19. Well below the gap and above the vibrations, the mean gives a refractive index of 1.481.", "Born charges in e, as means over directions: Ca +2.33, F −1.17.", "Static permittivity, with the ions free and the cell held: 7.31. The ions' part comes from the vibration at 258 cm⁻¹, whose kinetic energy is 51% F and 49% Ca.", "Optical vibrations at Γ, without the longitudinal shift, in cm⁻¹: 258* (×3), 328 (×3). Those marked * are infrared-active. The lowest one's kinetic energy is 51% F and 49% Ca, and the highest one's 100% F. With the field that a long polar wave brings, the highest frequency in any direction is 471 cm⁻¹, and that vibration's kinetic energy is 51% F and 49% Ca."]}, "run_times": {"this_calculation": ["VASP, r²SCAN finite-field permittivity and Born charges with their ground state (3 atoms, 5×5×5 k-mesh): 3.9 min on 16 vCPUs (AMD EPYC).", "VASP, r²SCAN forces in one displaced cell for Γ phonons, 4 runs (3 atoms, 6×6×6 k-mesh): 11 to 16 s each on 16 vCPUs (AMD EPYC), summing to 59 s.", "Together these used 78 vCPU-minutes."]}}